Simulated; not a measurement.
{"formula": "K5CrO4F2", "space_group": "Amm2", "property": "magnetic ground state among collinear orders", "method": {"name": "r²SCAN+U (U = 1 eV on Cr)", "program": "dft", "known_error": "On oxides and halides with a U in our tests, it told rightly whether a magnet has a net moment or is an antiferromagnet in 158 of 184, missed measured ordered moments by 0.3 μB on average, and gave an order to 10 of 11 that really have none. Its competing phases and elements may have used any of our builds. Put on one zero, their energies agreed within 0.13 meV per atom in nine of ten, but about one magnetic run in fifty ended in another state."}, "notes": ["The moments are spins alone, and a site's is that within a sphere whose radius is about 0.4 of its atom's shortest bond."], "caution": "Some of these results are doubtful; see the notes after them.", "structure": {"cell": {"a": 7.616, "b": 9.491, "c": 6.198}, "sites": [["K", "2a", 0, 0, 0], ["K", "8f", 0.2628, 0.1876, 0.481], ["Cr", "2b", 0.5, 0, 0.9799], ["O", "4c", 0.3197, 0, 0.144], ["O", "4e", 0.5, 0.1427, 0.8126], ["F", "4d", 0, 0.2173, 0.7417]], "relaxed_in": "r²SCAN+U (U = 1 eV on Cr)", "starting_structure": "a calculated one from the Alexandria database"}, "values": {"magnetic_order": "ferromagnetic", "kind_of_order_is_decided_in_this_method": false, "net_moment_μB_per_formula_unit": 1.0, "magnetisation_T": 0.052, "site_moments_μB": {"Cr": 0.78}, "list_of_orders": [{"order": "spins opposed in half of the Cr–Cr pairs at 5.67 Å and all at 7.62 Å", "energy_meV_per_magnetic_atom": -0.3}, {"order": "spins opposed in half of the Cr–Cr pairs at 5.67 Å and none at 7.62 Å", "energy_meV_per_magnetic_atom": -0.3}, {"order": "spins opposed in all of the Cr–Cr pairs at 5.67 Å and all at 7.62 Å", "energy_meV_per_magnetic_atom": -0.2}, {"order": "spins opposed in all of the Cr–Cr pairs at 5.67 Å and none at 7.62 Å", "energy_meV_per_magnetic_atom": -0.2}, {"order": "parallel spins", "energy_meV_per_magnetic_atom": 0}]}, "ground_state": {"method": "r²SCAN+U", "program": "dft", "energy_above_hull_meV_per_atom": 39}, "notes_on_the_results": {"notes": ["By their coarse meshes of k-points, the list's energies can be several meV off.", "The lowest orders that were compared lie within 1 meV per magnetic atom of each other, so in this method the crystal would order only below about 10 K, if at all, unless other pairs of spins couple more strongly.", "The magnetic order is undecided, since the lowest states are too close to rank with confidence. One of them has opposed spins and no net moment, and the values are for another.", "No state is clearly lower than this one, of those found from seven collinear starts. The list's distances and energies, per Cr, are from rougher runs with fewer k-points, on the structure relaxed from parallel spins. With the full k-points, and relaxed only where that promised a gain, the best other state lies 0.3 meV per Cr lower. That is so slight that parallel spins are shown by convention. The gap depends on the order: in r²SCAN+U and on the same k-points, another state, with opposed spins and no net moment, has a gap that is 0.10 eV wider. The list leaves out further states, from 0.0 up.", "The electrons with a U may settle in several states, and this is the lowest that a search found in this cell.", "In our tests on oxides of tetravalent or pentavalent Cr, so narrow a gap in r²SCAN with a U was typically a quarter of HSE06's. So it may be several times too narrow, though the only one that we could set against measurement was too wide."]}}